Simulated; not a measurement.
{"series": "Fluorite oxides with 2 Ba on cation sites and 2 anion vacancies, in a cell of 32 formula units, as a (111) film at 0% strain", "what_changes": "the host", "about": "These values are gathered from the members' own records, and the series may have further members that aren't given here. A pair of members is compared in the methods that have both. The methods disagree on it if two put it in opposite orders, each by more than any stated margin, and it's otherwise too close to tell if one is within that margin. Signs are counted likewise. A percentage is null where the mean size is within the margin. Agreement between methods doesn't show that they're right.", "quantities": [{"quantity": "the monoclinic (P2₁/c) phase's energy over that of the polar phase in the film's named orientation, in meV per formula unit"}, {"quantity": "the tetragonal (P4₂/nmc) phase's energy over that of the polar phase in the film's named orientation, in meV per formula unit"}, {"quantity": "the best-oriented polar phase's energy over that of the polar phase in the film's named orientation, in meV per formula unit"}, {"quantity": "the polar phase's gap, in eV", "methods_and_checks": ["DFT, from structures that the learned potential PET-MAD proposed. Each semilocal functional has its own relaxations, and any other method is a single point on those of r²SCAN+rVV10. A film is a bulk cell, strained from its own composition's stress-free polar phase. The gap counts a defect's level. The nearest checks against measurements follow. The HSE06 gap, against a film of Hf0.5Zr0.5O2: 6% too high on 1 value (mark 10%). This met our marks."], "members": [{"member": "Hf0.5Zr0.5O2", "r²SCAN+rVV10": 4.25, "r²SCAN": 4.27, "PBEsol": 3.72, "LDA": 3.71}, {"member": "HfO2", "r²SCAN+rVV10": 4.37, "r²SCAN": 4.41, "PBEsol": 3.81, "LDA": 3.78}, {"member": "ZrO2", "r²SCAN+rVV10": 4.15, "r²SCAN": 4.18, "PBEsol": 3.64, "LDA": 3.62}], "agreement": {"margin": 0.03, "all methods": {"on_each_member's_sign": {"agree": 3, "disagree": 0}, "on_each_pair's_order": {"agree": 3, "disagree": 0}}, "r²SCAN against r²SCAN+rVV10": {"on_each_member's_sign": {"agree": 3, "disagree": 0}, "on_each_pair's_order": {"agree": 3, "disagree": 0}, "mean_difference": 0.03, "mean_absolute_difference_as_percent_of_the_mean_size": 0.7, "mean_absolute_difference_in_changes_between_members_as_percent_of_their_mean_size": 9.1}, "PBEsol against r²SCAN+rVV10": {"on_each_member's_sign": {"agree": 3, "disagree": 0}, "on_each_pair's_order": {"agree": 3, "disagree": 0}, "mean_difference": -0.533, "mean_absolute_difference_as_percent_of_the_mean_size": 12.5, "mean_absolute_difference_in_changes_between_members_as_percent_of_their_mean_size": 22.7}, "LDA against r²SCAN+rVV10": {"on_each_member's_sign": {"agree": 3, "disagree": 0}, "on_each_pair's_order": {"agree": 3, "disagree": 0}, "mean_difference": -0.553, "mean_absolute_difference_as_percent_of_the_mean_size": 13.0, "mean_absolute_difference_in_changes_between_members_as_percent_of_their_mean_size": 27.3}}}, {"quantity": "the barrier to uniform reversal across the cation planes, in meV per formula unit"}, {"quantity": "the barrier on the lowest free path found, in meV per formula unit"}, {"quantity": "the polarisation that reverses across the cation planes, in μC/cm²", "methods_and_checks": ["DFT, from structures that the learned potential PET-MAD proposed. Each semilocal functional has its own relaxations, and any other method is a single point on those of r²SCAN+rVV10. A film is a bulk cell, strained from its own composition's stress-free polar phase. The nearest checks against measurements follow, for r²SCAN+rVV10. The polarisation by the tetragonal route, against spontaneous ones inferred from Y-doped HfO2 films: 12% off on 3 values (mark 20%). This met our marks. That polarisation, against √3 times the remanent one of (111) HfO2 films with Ce, Y or Zr: 2.1 times as large on 5 values (mark 20%); the changes are 46% off; 2 of 2 go the right way. This missed our marks. A remanent value counts only the part of a film that is polar and switches."], "members": [{"member": "Hf0.5Zr0.5O2", "r²SCAN+rVV10": 60.0, "r²SCAN": 61.8, "PBEsol": 60.6, "LDA": 60.0}, {"member": "HfO2", "r²SCAN+rVV10": 61.2, "r²SCAN": 62.9, "PBEsol": 61.6, "LDA": 61.0}, {"member": "ZrO2", "r²SCAN+rVV10": 59.7, "r²SCAN": 61.6, "PBEsol": 60.3, "LDA": 59.8}], "agreement": {"margin": 0.3, "all methods": {"on_each_member's_sign": {"agree": 3, "disagree": 0}, "on_each_pair's_order": {"agree": 2, "disagree": 0, "too_close_to_tell": 1}}, "r²SCAN against r²SCAN+rVV10": {"on_each_member's_sign": {"agree": 3, "disagree": 0}, "on_each_pair's_order": {"agree": 2, "disagree": 0, "too_close_to_tell": 1}, "mean_difference": 1.8, "mean_absolute_difference_as_percent_of_the_mean_size": 3.0, "mean_absolute_difference_in_changes_between_members_as_percent_of_their_mean_size": 13.3}, "PBEsol against r²SCAN+rVV10": {"on_each_member's_sign": {"agree": 3, "disagree": 0}, "on_each_pair's_order": {"agree": 2, "disagree": 0, "too_close_to_tell": 1}, "mean_difference": 0.533, "mean_absolute_difference_as_percent_of_the_mean_size": 0.9, "mean_absolute_difference_in_changes_between_members_as_percent_of_their_mean_size": 13.3}, "LDA against r²SCAN+rVV10": {"on_each_member's_sign": {"agree": 3, "disagree": 0}, "on_each_pair's_order": {"agree": 2, "disagree": 0, "too_close_to_tell": 1}, "mean_difference": -0.0333, "mean_absolute_difference_as_percent_of_the_mean_size": 0.2, "mean_absolute_difference_in_changes_between_members_as_percent_of_their_mean_size": 20.0}}}]}